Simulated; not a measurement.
{"formula": "Ag5HgCl12", "space_group": "P-1", "property": "Bader charges", "method": {"name": "r²SCAN+rVV10, with Bader's analysis of the density", "program": "our DFT code", "known_error": "In our tests on over 100 crystals, our DFT code's and VASP's mean charges of an element differed by 0.01 e in the median, and by about 0.3 e at most, in perchlorates, where our DFT code's match a calculation with all the electrons."}, "notes": ["A Bader charge is not an oxidation state: in a salt it's usually smaller, and in an alloy it also counts how the atoms share the space.", "Our own script averages the atoms' charges, and gives any maximum of the density on a bond between two like atoms of a non-metal or metalloid to those atoms.", "The values leave out spin–orbit coupling.", "The remaining notes are on the crystal's structure and ground state.", "Without a U, the gap in r²SCAN+rVV10 of a compound with moments on an open d shell can be several times too narrow.", "r²SCAN+rVV10 can choose the wrong magnetic order, or give one to a crystal that really has none."], "caution": "The crystal's structure or ground state is in some doubt; see the notes after the results.", "structure": {"cell": {"a": 6.473, "b": 6.481, "c": 11.552, "alpha": 84.93, "beta": 80.53, "gamma": 66.55}, "sites": [["Ag", "1a", 0, 0, 0], ["Ag", "2i", 0.1652, 0.6656, 0.5002], ["Ag", "2i", 0.3326, 0.3325, 0.9979], ["Hg", "1f", 0.5, 0, 0.5], ["Cl", "2i", 0.0777, 0.2962, 0.8722], ["Cl", "2i", 0.1692, 0.3715, 0.3758], ["Cl", "2i", 0.1555, 0.9509, 0.6297], ["Cl", "2i", 0.2559, 0.0399, 0.1254], ["Cl", "2i", 0.4098, 0.6333, 0.8763], ["Cl", "2i", 0.4918, 0.6988, 0.3705]], "relaxed_in": "r²SCAN+rVV10", "starting_structure": "a calculated one from the Alexandria database"}, "values": {"mean_charges_e": {"Ag": 0.84, "Hg": 0.93, "Cl": -0.43}, "mean_basin_volumes_Å3": {"Ag": 17.1, "Hg": 20.2, "Cl": 27.7}}, "ground_state": {"method": "r²SCAN+rVV10", "program": "our DFT code", "energy_above_hull_meV_per_atom": 18, "magnetic_order": "antiferromagnetic"}, "notes_on_the_results": {"notes": ["The remaining notes are on the crystal's structure and ground state.", "A non-collinear magnetic order, of which none was calculated, is likely to be lower."]}, "run_times": {"this_property": ["Our DFT code, r²SCAN+rVV10 single point with Bader charges (36 atoms, 54 k-points, spin-polarised): 2.1 min on 16 vCPUs (Intel Xeon)."]}}